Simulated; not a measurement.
{"formula": "MgHg4Te5", "space_group": "P3m1", "property": "plasma frequency and Fermi velocity", "method": {"name": "r²SCAN+rVV10", "program": "The DFT code and BoltzTraP2 26.3.1", "known_error": "In our tests on 28 metals, its plasma frequencies missed the measured ones by 13% in the median and were mostly too high, most of all in the magnets Fe and FeSn, at 1.7 and 2.6 times the measured."}, "caution": "Some of these results are doubtful; see the notes after them.", "structure": {"cell": {"a": 4.6, "c": 37.673}, "sites": [["Mg", "1a", 0, 0, 0], ["Mg", "1a", 0, 0, 0.1981], ["Hg", "1a", 0, 0, 0.397], ["Hg", "1a", 0, 0, 0.5982], ["Hg", "1a", 0, 0, 0.7995], ["Hg", "1b", "1/3", "2/3", 0.0978], ["Hg", "1b", "1/3", "2/3", 0.2962], ["Hg", "1b", "1/3", "2/3", 0.4976], ["Hg", "1b", "1/3", "2/3", 0.6989], ["Hg", "1b", "1/3", "2/3", 0.8998], ["Te", "1a", 0, 0, 0.1237], ["Te", "1a", 0, 0, 0.3218], ["Te", "1a", 0, 0, 0.5231], ["Te", "1a", 0, 0, 0.7243], ["Te", "1a", 0, 0, 0.9255], ["Te", "1b", "1/3", "2/3", 0.0225], ["Te", "1b", "1/3", "2/3", 0.2208], ["Te", "1b", "1/3", "2/3", 0.4224], ["Te", "1b", "1/3", "2/3", 0.6237], ["Te", "1b", "1/3", "2/3", 0.8247]], "relaxed_in": "r²SCAN+rVV10", "starting_structure": "a calculated one from the Alexandria database"}, "values": {"plasma_frequency_eV": null, "rms_fermi_velocity_1e5_m_per_s": null, "resistivity_times_mean_free_path_1e-16_ohm_m2": null}, "ground_state": {"method": "r²SCAN+rVV10", "program": "dft", "energy_above_hull_meV_per_atom": 11, "magnetic_order": "none"}, "notes_on_the_results": {"notes": ["BoltzTraP2 interpolated the bands from 14826 irreducible k-points. The sums over the Fermi surface are at 300 K, without spin–orbit coupling. The plasma frequency is Drude's, unscreened. All electrons are taken to have one mean free path λ, which isn't calculated. Correlations that make electrons heavier are left out. The figures below failed a check, so they are only a guide, and aren't given as values.", "The plasma frequency is 0.19 eV in the ab plane and 0.11 along c, with a root mean square of 0.16. The root-mean-square velocity is 4.78 × 10⁵ m/s.", "The resistivity times λ is 9400 × 10⁻¹⁶ Ω m² in the ab plane and 32000 along c, with a harmonic mean of 12000. A product of over 999 isn't given as a value, since it is only rough, and the k-mesh's noise can make it far too low.", "With under 0.02 states per eV and atom at the Fermi level the sums are unsure, since the k-meshes may miss or misjudge such small pockets of carriers. The valence and conduction bands overlap by next to nothing, if at all, so the number of carriers depends strongly on the temperature.", "A plasma frequency under 0.2 eV may be mostly the k-mesh's noise.", "The remaining notes are on the crystal's structure and ground state.", "The ground state's bands, in r²SCAN+rVV10, touch or overlap only slightly, and that functional can close a real gap."]}, "run_times": {"this_property": ["r²SCAN+rVV10 single point with band energies, 32 runs (20 atoms, 144 k-points): from 35 s (bands at 19 k-points) to 10 min (bands at 1,176 k-points) on 16 vCPUs (AMD EPYC), summing to 3.7 h.", "BoltzTraP2, band interpolation and Boltzmann transport, 6 runs (20 atoms): from 2 s (11 bands, 96 irreducible k-points) to 27 s (11 bands, 2,114 irreducible k-points) on 4 vCPUs (AMD EPYC), summing to 43 s.", "BoltzTraP2, band interpolation and Boltzmann transport, 2 runs (20 atoms, 11 bands): 3.5 min (7,056 irreducible k-points) and 16 min (14,826 irreducible k-points) on 32 vCPUs (Intel Xeon).", "Together these used 70 vCPU-hours."]}}